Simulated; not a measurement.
{"formula": "LaSnGe", "space_group": "Cmcm", "property": "electric field gradients and quadrupole couplings", "method": {"name": "r²SCAN", "program": "dft", "known_error": "In our tests on 74 crystals, 83 quadrupole couplings of various elements lay typically 10% from the measured ones, and within 25% four times in five, though small ones can be far off."}, "notes": ["The gradients are for atoms at rest. Vzz is the tensor's principal value of largest size. A coupling is the size of eQVzz/h, for the isotope's tabulated quadrupole moment Q (Stone, IAEA, INDC(NDS)-0833, 2021).", "Spin–orbit coupling is left out, which can move the gradients at and beside Sn. In our tests it moved some heavy elements' by next to nothing, and Bi's in Bi₂Se₃ by over half."], "caution": "Some of these results are doubtful; see the notes after them.", "structure": {"cell": {"a": 4.27, "b": 18.887, "c": 4.037}, "sites": [["La", "4c", 0, 0.0967, 0.25], ["Sn", "4c", 0, 0.2784, 0.25], ["Ge", "4c", 0, 0.4583, 0.25]], "relaxed_in": "r²SCAN", "starting_structure": "a calculated one from the Alexandria database"}, "values": {"sites": {"La": {"Vzz_1e21_V_per_m2": -2.08, "asymmetry": 0.07, "Vzz_axis": "along c", "isotope": "139La", "quadrupole_coupling_size_MHz": 10.4, "highest_NQR_line_MHz": 2.22}, "Sn": {"Vzz_1e21_V_per_m2": -9.78, "asymmetry": 0.1}, "Ge": {"Vzz_1e21_V_per_m2": -13.0, "asymmetry": 0.67, "isotope": "73Ge", "quadrupole_coupling_size_MHz": 61.5, "highest_NQR_line_MHz": 9.88}}}, "ground_state": {"method": "r²SCAN", "program": "dft", "energy_above_hull_meV_per_atom": 96, "magnetic_order": "none"}, "notes_on_the_results": {"notes": ["At Sn and Ge, a coarser mesh of k-points may change the gradient by up to a quarter, or by 0.04 × 10²¹ V/m² where it is small.", "The remaining notes are on the crystal's structure and ground state.", "Another structure of this formula, one built by analogy with a form of GdSnGe, in space group Cmcm too but with its atoms arranged differently, lies 74 meV per atom below the crystal."]}, "run_times": {"this_property": ["r²SCAN single point with electric field gradients, 2 runs (6 atoms): 8 s (1,200 k-points) and 22 s (2,520 k-points) on 16 vCPUs."]}}